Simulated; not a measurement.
{"formula": "MoO3", "space_group": "Pna2_1", "property": "point defect", "of": {"defect": "Cl on O's site", "site": ["O", "4a", 0.1987, 0.2867, 0.4594]}, "method": {"name": "HSE06 supercell at one k-point, with the atoms held where r²SCAN left them after a search in PBEsol, and corrected for its size", "program": "VASP 6.6.1, with our DFT code for the band gap and the permittivities, and pydefect 0.10.1 for the correction", "known_error": "Twenty donors' levels were 0.13 eV from measured ones on average, but the eight deeper than 0.1 eV were 0.3 off and the worst 1.2."}, "notes": ["Charges from +1 to −1 were calculated, in a supercell of 64 atoms whose images lie 10.6 Å apart. There, at one mean-value k-point, away from Γ, VASP relaxed nine defect structures with PBEsol, and then, with r²SCAN, the best at each charge that the defect held. A relaxation stops, often at its first step in the second functional, once it is predicted to gain under 4 meV more in the first or 8 meV in the second, and that gain is counted. One that runs out of steps may have up to 50 meV left. The size correction (after Kumagai and Oba) uses a static permittivity of 10 to 125 by axis. Of three sites it is on the one that is lowest at a charge of +1, by 0.00 and 0.54 eV in PBEsol. Its other charges were started only there, and on another site its levels may differ.", "Only the nearest neighbours are listed, so longer bonds may be left out.", "In such a compound of Mo, HSE06's gap may be too wide as well as too narrow, and the levels' depths err with it.", "The remaining notes are on the crystal's structure and ground state.", "The gap in r²SCAN is typically 20 to 30% too narrow, by our tests."], "caution": "Some of these results are doubtful; see the notes after them.", "structure": {"cell": {"a": 5.587, "b": 5.423, "c": 7.164}, "sites": [["Mo", "4a", 0.0834, 0.006, 0], ["O", "4a", 0.0083, 0.9309, 0.2479], ["O", "4a", 0.1987, 0.2867, 0.4594], ["O", "4a", 0.2512, 0.7711, 0.5362]], "relaxed_in": "r²SCAN", "starting_structure": "a calculated one from the Alexandria database"}, "values": {"host_band_gap_eV": 3.08, "stable_charges": [1, 0], "further_charges_may_be_stable": true, "transition_levels": [{"charges": "+1/0", "above_valence_band_eV": 2.57, "below_conduction_band_eV": 0.51}]}, "ground_state": {"method": "r²SCAN", "program": "our DFT code", "energy_above_hull_meV_per_atom": 0, "magnetic_order": "none"}, "notes_on_the_results": {"notes": ["VASP then ran HSE06 on two of the defect's structures and on the perfect cell, with the atoms held. Those are the states that were stable in r²SCAN or might become so, and the hybrid hasn't tested any other charge. The valence-band top is the perfect cell's highest level, moved by r²SCAN's step from its k-point to the true top, and the gap of 3.1 eV is HSE06's by our DFT code.", "As the Fermi level rises through the gap, the defect's charge goes from +1 to 0. (+1/0) lies 2.57 eV above the valence-band top and 0.51 eV below the conduction-band bottom. No negative state was found to be stable in the gap (but no starting structure put a second electron into the first one's distortion).", "Counting from the valence-band top, the study from r²SCAN's energies, in the same gap, has (+1/0) at 2.33 eV. That study's energy at a charge of 0 isn't plain r²SCAN's, whose self-interaction tends to spread a carrier. The trapped electron's energy is taken from its orbital, as calculated in the same structure without that carrier. Not all of that study's levels are settled.", "At a charge of +1, it has 2 Mo at 2.40 to 2.46 Å and 6 O at 2.65 to 2.90 Å, where O had 2 Mo at 1.73 to 2.26 Å and 5 O at 2.67 to 2.86 Å, and lies 0.7 Å off the site. At a charge of 0, with one unpaired electron and 44% of the atoms' spin on one Mo, it has 2 Mo at 2.41 to 2.53 Å and 7 O at 2.69 to 2.90 Å, where O had 2 Mo at 1.73 to 2.26 Å and 7 O at 2.65 to 3.05 Å, and lies 0.9 Å off the site.", "At a charge of 0, HSE06 leaves a force of 1.4 eV/Å, net of any in the perfect cell, on an atom, so that state might gain up to some tenths of an eV by relaxing. With self-interaction taken out, the study in r²SCAN traps an electron 0.74 eV from the conduction-band bottom, at a charge of 0. Methods can differ by half an eV or more on such a carrier, even on one structure.", "At a charge of −1 the extra electrons spread widely from each of the search's usual starting structures that settled in PBEsol, whose conduction band lies too low. So three distorted starting structures were relaxed again at a k-point where that band lies 0.56 eV higher. None gave a settled structure with those electrons localised in the gap. A DX centre isn't ruled out."]}, "run_times": {"this_property": ["Our DFT code, r²SCAN single point (16 atoms, 48 k-points): 8 s on 4 vCPUs (AMD EPYC).", "Our DFT code, HSE06 single point with band energies (16 atoms, 54 k-points, bands at 3 k-points): 83 s on 16 vCPUs (AMD EPYC).", "Our DFT code, r²SCAN single point with band energies (16 atoms, 96 k-points, bands at 4 k-points): 16 s on 4 vCPUs (AMD EPYC).", "Our DFT code, r²SCAN DFPT Γ-point phonons, permittivity and Born charges with their ground state (16 atoms, 72 k-points, further k-points of its own for the field's response): 51 s on 16 vCPUs (AMD EPYC).", "Our DFT code, r²SCAN DFPT Γ-point phonons with their ground state (16 atoms, 280 k-points): 91 s on 16 vCPUs (AMD EPYC).", "pydefect, finite-size charge corrections, 15 runs: 2 to 3 s each on 4 vCPUs (AMD EPYC), summing to 38 s.", "Its runs, timed or not, include those on the perfect crystal, and the semilocal search for the defect's structures."]}}